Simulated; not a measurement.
{"formula": "Ru4Al3Ge", "space_group": "Pmmm", "property": "optical response and colour of a metal", "method": {"name": "r²SCAN", "program": "dft", "known_error": "In our tests on 21 metals, its reflectance near 633 nm missed the measured one by 4 percentage points in the median, but by 19 to 28 in copper, TiN and AuAl₂, and in an earlier test by 38 in VN."}, "notes": ["The spectrum is that of independent particles, without local fields or spin–orbit coupling. The free electrons' damping isn't calculated, but taken as 0.1 eV. The transitions between bands are smeared by 0.1 eV, and their lifetimes, which would smooth peaks and dips, are left out.", "A reflectance is a flat surface's at normal incidence, and the colour is that of its mirror reflection in daylight. They and ε are means over polarisations. The film is free-standing and has that mean ε, and the sunlight is AM1.5G. The sphere is far smaller than the wavelength, and a value for a range is a mean over photon energy. The dip is the lowest clear local minimum from 390 to 750 nm, and its place is only rough.", "The lowest plasmon is taken as the first energy at which ε₁ rises through zero with an ε₂ under 2, or under 5 if that zero is sharp. The strongest peak of energy loss can lie far higher. Over 8 eV ε₁ often grazes zero, so the plasmon can be many eV wide, and another zero could have counted. Its energy hasn't been tested against measurement."], "structure": {"cell": {"a": 2.987, "b": 4.218, "c": 8.432}, "sites": [["Ru", "1a", 0, 0, 0], ["Ru", "1c", 0, 0, 0.5], ["Ru", "2r", 0, 0.5, 0.2563], ["Al", "1f", 0.5, 0.5, 0], ["Al", "2s", 0.5, 0, 0.2441], ["Ge", "1h", 0.5, 0.5, 0.5]], "relaxed_in": "r²SCAN", "starting_structure": "a calculated one from the Alexandria database"}, "values": {"unscreened_plasma_energy_of_free_electrons_eV": 6.89, "least_unscreened_plasma_energy_over_polarisations_eV": 6.58, "polarisation_of_plasmon_and_onset": "none, as they are those of the mean ε", "lowest_plasmon_eV": 23.25, "interband_onset_eV": null, "reflectance_percent": {"450 nm": 40, "550 nm": 28, "633 nm": 23, "650 nm": 27}, "permittivity_at_633_nm": {"ε1": 1.0, "ε2": 4.0}, "dip_in_reflectance": {"wavelength_nm": 610, "reflectance_percent": 22}, "interband_ε2": {"0.5 eV": 19, "0.75 eV": 5.9, "1 eV": 3.1, "1.25 eV": 2.1, "1.5 eV": 1.6, "2 eV": 3.6, "3 eV": 14, "5 eV": 6.4}, "colour_CIELAB": {"L*": 60, "a*": -1, "b*": -16, "C*": 16}, "sunlight_absorbed_by_an_opaque_piece_percent": 38, "daylight_through_a_10_nm_film_percent": 54, "width_of_hyperbolic_range_eV": 0.0, "absorption_of_a_small_sphere_in_water_um2_per_um3": {"400 to 700 nm": 17, "700 to 1350 nm": 11}, "mean_interband_ε2_from_800_to_2500_nm": 4.8}, "ground_state": {"method": "r²SCAN", "program": "dft", "energy_above_hull_meV_per_atom": 1, "magnetic_order": "none"}, "notes_on_the_results": {"notes": ["The free electrons' plasma energy is 6.89 eV (7.1 along a, 7.0 along b and 6.6 along c). The mean ε₁ first rises through zero at 1.91 eV, but with an ε₂ of 3.8 that is too damped to count as a plasmon. With such a loss a zero counts only if its width is under a fifth of its energy, and this one's width is 0.40 eV. The lowest zero that is sharp, or has little loss, is the plasmon at 23.25 eV. By axis, the lowest plasmons are: none under 8 eV (a zero at 1.91 eV is too damped) along a, 1.90 eV along b and 1.90 eV along c.", "Up to 8 eV, the mean ε₂ of the transitions between bands has local peaks of 14 at 3.0 eV and 10 at 7.2 eV. It is already over 1 at 0.3 eV, the lowest energy that is looked at, so no onset is given. A clear window, in which it stays under 1 just above the plasmon, is looked for only where the plasmon lies under 5 eV.", "At 633 nm, depending on the polarisation, it reflects 25% along a, 23% along b and 22% along c, a contrast of 3 points.", "Between 0.5 and 5 eV, a small sphere of it in water absorbs with its most prominent peak at 1.74 eV, where its cross-section for each volume is 60 μm² per μm³ and ε is −3.7 + 2.9i for the polarisation that absorbs most. The sphere's plasmon needs ε₁ near −3.5 and a small ε₂.", "From 4.29 eV to 4.56 eV, ε₁ is negative for one polarisation and positive for another, and that is the widest of several such stretches. But to count as hyperbolic it has to be larger in size than ε₂ in both, and no such range is 0.05 eV wide. Within that stretch it comes nearest at 4.43 eV, where ε is 0.82 + 11i along a, −0.46 + 10i along b and −0.81 + 9.9i along c."]}, "run_times": {"this_property": ["r²SCAN single point with independent-particle optics (8 atoms, 560 k-points, 280-point k-mesh for the optics, 99 bands, k·p interpolation between the k-points): 2.0 min on 4 vCPUs (AMD EPYC)."]}}